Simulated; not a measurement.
{"formula": "IrSb2", "space_group": "P2_1/c", "property": "point defect", "of": {"defect": "Ir vacancy"}, "method": {"name": "HSE06 supercell at one k-point, with the atoms held where r²SCAN left them after a search in PBEsol, and corrected for its size", "program": "VASP 6.6.1, with our DFT code for the band gap and the permittivities, and pydefect 0.10.1 for the correction", "known_error": "This sort of defect wasn't checked systematically, but donors' levels deeper than 0.1 eV were 0.3 eV from measured ones on average, and anion vacancies' 0.5 eV."}, "notes": ["Charges from +3 to −3 were calculated, in a supercell of 48 atoms whose images lie 9.8 Å apart. There, at one mean-value k-point, away from Γ, VASP relaxed 16 defect structures with PBEsol, and then, with r²SCAN, the best at each charge that the defect held. A relaxation stops, often at its first step in the second functional, once it is predicted to gain under 4 meV more in the first or 8 meV in the second, and that gain is counted. One that runs out of steps may have up to 50 meV left. The size correction (after Kumagai and Oba) uses a static permittivity of 29 to 31 by axis.", "Each charge's spin was chosen at a k-point that splits degenerate levels, and in PBEsol unless another came close there, so a higher one may be the true one."], "caution": "Some of these results are doubtful; see the notes after them.", "structure": {"cell": {"a": 6.647, "b": 6.594, "c": 6.746, "beta": 114.76}, "sites": [["Ir", "4e", 0.2287, 0.0007, 0.21], ["Sb", "4e", 0.1555, 0.6372, 0.3225], ["Sb", "4e", 0.3505, 0.1338, 0.6223]], "relaxed_in": "r²SCAN", "starting_structure": "a calculated one from the Materials Project"}, "values": {"host_band_gap_eV": 0.76}, "ground_state": {"method": "r²SCAN", "program": "our DFT code", "energy_above_hull_meV_per_atom": 0, "magnetic_order": "none"}, "notes_on_the_results": {"notes": ["VASP then ran HSE06 on three of the defect's structures and on the perfect cell, with the atoms held. Those are the states that were stable in r²SCAN or might become so, and the hybrid hasn't tested any other charge. The valence-band top is the perfect cell's highest level, moved by r²SCAN's step from its k-point to the true top, and the gap of 0.8 eV is HSE06's by our DFT code. These values leave out spin–orbit coupling, which widens the ground state's gap by 0.04 eV.", "The study in r²SCAN has these doubts. A separate search, for the crystal's doping limits, found this defect lower, with a formation energy at the valence-band top of 3.69 eV at a charge of −2. So which charges are stable isn't settled, nor is any level or energy that this undercuts. Two or more of the vacancy's holes can bond the anions around it in many ways, and the search began from few of those. In our tests on cations' vacancies a wider one lowered some states by over 1 eV, and changed the stable charges of 25 of 38, mostly by adding a positive one low in the gap. So at the charges that hold that many holes the energy may be too high, and a stable charge or a level may be missing or wrong. The hybrid ran only on its structures, so a level beside a charge of −2 isn't settled here either.", "As the Fermi level rises through the gap, the defect's charge seems to go from +1 to 0, then −1. (+1/0) lies 0.31 eV above the valence-band top and 0.45 eV below the conduction-band bottom. (0/−1) lies 0.48 eV above the valence-band top and 0.28 eV below the conduction-band bottom.", "Counting from the valence-band top, the study from r²SCAN's energies, in the same gap, has (+1/0) at 0.32 eV; (0/−1) at 0.47 eV.", "At a charge of +1, its 6 nearest Sb (at first 2.61 to 2.70 Å away) move by up to 0.2 Å inwards, and its nearest Ir (at first 3.17 Å away) moves by under 0.05 Å on average. At a charge of 0, with one unpaired electron and 38% of the atoms' spin on four Sb, its 6 nearest Sb (at first 2.61 to 2.70 Å away) move by up to 0.2 Å inwards, and its nearest Ir (at first 3.17 Å away) moves by under 0.05 Å on average. At a charge of −1, with two unpaired electrons and 45% of the atoms' spin on three Sb and two Ir, its 6 nearest Sb (at first 2.61 to 2.70 Å away) move by up to 0.2 Å inwards, and its nearest Ir (at first 3.17 Å away) moves by under 0.05 Å on average.", "The charge 0 is stable by only 0.08 eV, which is within this method's error, so it may not be stable at all.", "The remaining notes are on the crystal's structure and ground state.", "An estimate puts this formula's other structure higher. It rests on a stored DFT result in ABINIT's r²SCAN, shifted by a fit to the scale of our DFT code's r²SCAN. Only the shift depends on a structure that a learned potential relaxed.", "Without spin–orbit coupling, a narrow gap in r²SCAN of a compound of Sb, Te, Hg or Tl can be too wide as well as too narrow."]}, "run_times": {"this_property": ["Our DFT code, r²SCAN single point (12 atoms, 32 k-points): 9 s on 4 vCPUs (AMD EPYC).", "Our DFT code, HSE06 single point with band energies (12 atoms, 64 k-points, bands at 8 k-points): 5.0 min on 16 vCPUs (AMD EPYC).", "Our DFT code, r²SCAN single point with band energies (12 atoms, 72 k-points, bands at 4 k-points): 14 s on 4 vCPUs (AMD EPYC).", "Our DFT code, r²SCAN DFPT Γ-point phonons, permittivity and Born charges with their ground state (12 atoms, 96 k-points, 288-point k-mesh for the density and further k-points of its own for the field's response): 4.4 min on 16 vCPUs (AMD EPYC).", "pydefect, finite-size charge corrections, 20 runs: 2 to 3 s each on 4 vCPUs, summing to 44 s.", "Its runs, timed or not, include those on the perfect crystal, and the semilocal search for the defect's structures."]}}